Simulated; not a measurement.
{"film": "amorphous Al₂SiO₅", "guest": "Tl", "charge": "+1", "method": "Plane-wave PAW DFT in our DFT code, at Γ, in fixed periodic cells with one added atom of the guest. Many starts were proposed by a learned potential, and r²SCAN found every structure here, with a cutoff of 330 eV, coarse grids and a held total spin. Energies are single points at those structures, with a free spin and the program's search for lower electronic states, in r²SCAN, r²SCAN+rVV10 and PBEsol at 570 eV, and in HSE06 and DD-PBE0 at 510 eV. (The cutoffs are smooth, and the program's warnings quote their upper ends, 10% higher.) Another method may prefer another site, spin or path than r²SCAN's. DD-PBE0 is PBE0 with 1/ε∞ of exact exchange, here 0.39. A full shell with a wide gap was tested for a magnetic state only in r²SCAN. There is no spin–orbit coupling, and no thermal or zero-point term. A cell's highest filled and lowest empty Kohn–Sham levels are given where they lie at the guest, shifted for its images, which can put them outside the gap.", "cells": "The film is modelled by 6 periodic cells, with no surface, which were chosen from 8 for a low energy, a wide gap and few dangling bonds. First the learned potential PET-MAD-S 1.6 quenched them from the melt at a median rate of about 70 K/ps, with springs to keep hot anions from pairing. r²SCAN, in an earlier build of our DFT code, then aged each by keeping whichever of over 100 local disturbances lowered it, and r²SCAN+rVV10 relaxed it to zero stress. This record uses 2 of them.", "check_against_measurements": "This film and charge haven't been checked. In the method's main check, which it missed, singly charged ions' barriers in SiO₂ and As₂Se₃ were about a quarter too low. Six looser comparisons were from 56% too low to 31% too high, and four disputed or doubtful measurements were missed by factors of 2 to 9.", "known_errors": "Cells' barriers scatter by a median 21% of their mean. A missed chain leaves a barrier too high, and a missed site too low. Searched twice as hard from another seed, 11 barriers under 2.8 eV moved by a mean of 7% (37% at worst). Higher ones are usually too high: 11 moved by a mean of 12% (39% at worst), mostly downwards. The RPA, at r²SCAN's structures, differed from 113 full shells' barriers by a mean of 4%, and VASP's r²SCAN from 14 barriers by 1%. In cells four times as large, 9 barriers at charge +1 moved by a mean of 1.4%, and 3 other saddles weren't found again. Real films have rarer and deeper traps, and other defects, than a few small cells do.", "film_alone": {"atoms_in_a_cell": {"Al": 28, "O": 70, "Si": 14}, "density_g_per_cm3": 2.85, "r²SCAN_permittivity_at_Γ_as_a_median_of_three_cells": {"static": 6.53, "optical": 2.55}, "gap_at_Γ_eV": {"r²SCAN": 4.64, "r²SCAN+rVV10": 4.55, "PBEsol": 3.92, "HSE06": 5.75, "DD-PBE0": 7.94}}, "definitions": "A cell's barrier is the highest top on the lowest chain of hops found that takes the guest from its lowest site to a site at least 10 Å away, and counts from the lowest site. The search, in r²SCAN, pulled the guest from the low sites in many directions, ran elastic bands between some of them, converged the saddles that mattered, and relaxed to both sides of each. The other methods were run only at the first site and r²SCAN's one or two highest tops, so they can miss their own highest. It's that atom's own barrier, with no field and no other defect. The charge is the whole cell's, and the barrier has no correction for its images. The film's strain energy is that of its atoms as they stand, with the guest taken away, over the untouched film. Its lasting change compares the last site with the first, each emptied and relaxed. Two of the film's atoms count as bonded up to 0.33 Å over their covalent radii's sum, unless both are Si, Ge, B or P and they share two or more N, O or C neighbours. A bond is listed as broken or made only if their distance also changes by over 0.5 Å, and a metal's contacts with metals, Si or Ge aren't listed.", "this_charge's_mean_energy_over_the_stablest_at_mid-gap_eV": {"r²SCAN": 0.0, "HSE06": 0.0}, "mean_barrier_eV": {"r²SCAN": 3.18, "r²SCAN+rVV10": 3.18, "PBEsol": 2.81, "HSE06": 3.1, "DD-PBE0": 3.09}, "methods_spread_percent_of_r²SCAN's": 12, "methods_agree_on_the_cells'_order": true, "rates": {"about": "log₁₀ of the rate a second of such a move, from each method's mean barrier, with an assumed prefactor of 10¹³ a second, no field, and the film and the charge unchanged. An error of 0.2 eV is 1.5 powers of ten at 400 °C.", "100 °C": {"r²SCAN": -29.9, "r²SCAN+rVV10": -29.9, "PBEsol": -25.0, "HSE06": -28.9, "DD-PBE0": -28.7, "r²SCAN's_slowest_and_fastest_cells": [-30.6, -29.2]}, "400 °C": {"r²SCAN": -10.8, "r²SCAN+rVV10": -10.8, "PBEsol": -8.0, "HSE06": -10.2, "DD-PBE0": -10.1, "r²SCAN's_slowest_and_fastest_cells": [-11.2, -10.4]}}, "by_cell": {"cell 1": {"search": "19 paths that a learned potential proposed, 431 pulls and 25 bands met 88 sites and 60 converged saddles, in 16,287 force calls, of which the last 5,046 gained little or nothing.", "barrier_eV": {"r²SCAN": 3.13, "r²SCAN+rVV10": 3.13, "PBEsol": 2.82, "HSE06": 3.04, "DD-PBE0": 2.97}, "r²SCAN": {"lowest_site": {"film's_bonds_changed": "none", "neighbours_Å": "O 2.50, O 2.64, O 2.69, O 2.69", "guest's_Bader_charge_e": 0.82, "cell's_moment_μB": 0, "highest_filled_level": {"over_the_film's_valence_edge_eV": -0.24, "share_on_the_guest": 0.41}, "film's_strain_energy_eV": 0.52, "atoms_within_3.6_Å_of_the_guest_xyz": "O 0.47 -1.97 -1.47; O 0.27 -0.87 2.48; O -0.86 2.54 0.20; O 2.43 1.02 -0.53; O -2.23 0.16 1.60; O -1.72 -0.74 -2.19; O 2.26 0.67 2.01; Si -0.46 -1.59 -2.73; Si 2.77 1.72 0.88; Si 1.19 0.35 3.15; Al -2.80 -1.46 1.38; Si 0.50 3.51 0.21; Si -1.88 2.88 -1.02"}, "highest_top": {"distance_from_the_lowest_site_Å": 2.8, "film's_bonds_changed_since_then": {"broken": {"Al–O": 1}, "made": {"Al–O": 2}}, "neighbours_Å": "O 2.49, O 2.53, O 2.56, O 2.62", "guest's_Bader_charge_e": 0.77, "cell's_moment_μB": 0, "highest_filled_level": {"over_the_film's_valence_edge_eV": -0.34, "share_on_the_guest": 0.38}, "film's_strain_energy_eV": 2.18, "atoms_within_3.6_Å_of_the_guest_xyz": "O -0.04 0.38 -2.46; O -1.97 0.30 1.57; O 0.80 -0.77 2.31; O -1.76 -1.94 -0.02; Si 1.17 1.48 -2.10; O 2.40 0.78 -1.35; O 2.60 -1.25 0.29; Si 1.71 -1.80 1.51; Si -2.75 -0.92 0.79; O 0.57 2.72 -1.23; O 0.75 -2.93 0.77; Al -0.42 0.20 3.09; O -0.64 1.99 2.51; Si 3.27 -0.58 -1.03; Al -2.18 2.19 1.61; Si -1.49 0.86 -3.09"}, "hops": [{"top_eV": 3.13, "neighbours_at_the_top_Å": "O 2.49, O 2.53, O 2.56, O 2.62", "next_site_eV": 0.46, "neighbours_there_Å": "O 2.44, O 2.54", "guest_moves_Å": 5.1, "film's_largest_move_Å": 0.5}, {"top_eV": 2.22, "neighbours_at_the_top_Å": "O 2.42, O 2.59, O 2.62, O 2.63", "next_site_eV": 1.18, "neighbours_there_Å": "O 2.29, O 2.60, O 2.69, Al 3.03", "guest_moves_Å": 5.9, "film's_largest_move_Å": 0.7, "lesser_sites_passed": 1}, {"top_eV": 2.14, "neighbours_at_the_top_Å": "O 2.29, O 2.57, O 2.62, Al 3.02", "next_site_eV": 1.65, "neighbours_there_Å": "O 2.30, O 2.57, O 2.58, Al 3.02", "guest_moves_Å": 0.2, "film's_largest_move_Å": 1.1}], "film's_bonds_changed_at_the_end": {"broken": {"Al–O": 1}, "made": {"Al–O": 2}}, "lasting_change_in_the_film_eV": 0.53}}, "cell 2": {"search": "9 paths that a learned potential proposed, 370 pulls (7 of them drawing together atoms of the film that had lost a bond) and 9 bands met 57 sites and 32 converged saddles, in 11,018 force calls, of which the last 7,182 gained little or nothing.", "barrier_eV": {"r²SCAN": 3.23, "r²SCAN+rVV10": 3.23, "PBEsol": 2.8, "HSE06": 3.17, "DD-PBE0": 3.22}, "r²SCAN": {"lowest_site": {"film's_bonds_changed": {"broken": {"Al–O": 1, "Si–O": 1}, "made": {"Si–O": 1}}, "neighbours_Å": "O 2.59, O 2.62", "guest's_Bader_charge_e": 0.8, "cell's_moment_μB": 0, "highest_filled_level": {"over_the_film's_valence_edge_eV": -0.2, "share_on_the_guest": 0.4}, "film's_strain_energy_eV": 0.51, "atoms_within_3.6_Å_of_the_guest_xyz": "O -2.21 -1.03 -0.87; O 0.01 -1.61 -2.07; O 0.28 -1.59 2.32; O 0.95 1.55 -2.16; O 2.13 0.12 1.97; O 1.45 2.44 0.91; O -1.21 2.53 1.20; O 2.97 0.81 -0.45; Si 2.64 1.32 1.03; O 1.15 -2.92 0.00; Al -1.70 -1.36 -2.51; Si -3.35 -0.13 -0.25; Si 1.02 -2.78 -1.61; O -1.35 0.41 -3.08; O -3.06 1.48 -0.34; Si 0.10 3.35 0.81; O -3.17 -0.14 1.39; Al 0.17 -3.19 1.44; Si 1.85 -1.22 2.75"}, "highest_top": {"distance_from_the_lowest_site_Å": 7.5, "film's_bonds_changed_since_then": {"broken": {"Al–O": 1}, "made": {"Al–O": 2}}, "neighbours_Å": "O 2.44, O 2.45, O 2.56, O 2.57", "guest's_Bader_charge_e": 0.76, "cell's_moment_μB": 0, "highest_filled_level": {"over_the_film's_valence_edge_eV": -0.04, "share_on_the_guest": 0.4}, "film's_strain_energy_eV": 1.91, "atoms_within_3.6_Å_of_the_guest_xyz": "O -1.49 -1.26 1.45; O -1.74 0.41 -1.67; O 1.19 1.26 1.88; O 1.17 -1.49 1.73; O 0.73 0.01 -2.63; Si -0.55 1.08 -2.48; O 0.20 2.25 -1.70; Si 1.84 -0.13 2.36; Si -0.31 -2.26 1.99; O 3.02 0.36 -0.34; Al 2.49 0.01 -1.95; Al -3.02 -0.47 1.74; O -0.51 -2.44 -2.56"}, "hops": [{"top_eV": 1.64, "neighbours_at_the_top_Å": "O 2.41, O 2.68, O 2.68, O 2.69, O 2.70, Si 2.71", "next_site_eV": 0.77, "neighbours_there_Å": "O 2.45, O 2.61, O 2.62, Al 2.87", "guest_moves_Å": 3.7, "film's_largest_move_Å": 0.9, "lesser_sites_passed": 1}, {"top_eV": 1.89, "neighbours_at_the_top_Å": "O 2.35, O 2.46, Al 2.61, O 2.63", "next_site_eV": 0.35, "neighbours_there_Å": "O 2.67, O 2.68, O 2.71", "guest_moves_Å": 5.0, "film's_largest_move_Å": 0.9, "lesser_sites_passed": 1}, {"top_eV": 3.23, "neighbours_at_the_top_Å": "O 2.44, O 2.45, O 2.56, O 2.57", "next_site_eV": 0.53, "neighbours_there_Å": "O 2.68, O 2.69", "guest_moves_Å": 5.2, "film's_largest_move_Å": 0.3}, {"top_eV": 2.65, "neighbours_at_the_top_Å": "O 2.53, O 2.55, O 2.63, O 2.70, Al 2.83, Al 2.90", "next_site_eV": 2.65, "neighbours_there_Å": "O 2.52, O 2.56, O 2.67, O 2.70, Al 2.81, Al 2.87", "guest_moves_Å": 4.4, "film's_largest_move_Å": 0.5}], "film's_bonds_changed_at_the_end": {"broken": {"Al–O": 2}, "made": {"Al–O": 1}}, "lasting_change_in_the_film_eV": -0.11}}}, "run_times": ["further relaxations at one charge, in r²SCAN at the searches' cutoff, in our DFT code, 2 runs (113 atoms): 40 to 50 s each on one H100.", "a stretch of the search for hops, in r²SCAN at the searches' cutoff, in our DFT code, 5 runs (113 atoms): 267 to 709 s each on one H100.", "searches for saddles and their ends with a learned potential, and not DFT, 4 runs (113 atoms): 310 to 445 s each on one shared H100.", "saddles from proposed paths, in r²SCAN at the searches' cutoff, in our DFT code, 2 runs (113 atoms): 92 to 223 s each on one H100.", "bands that could complete a lower chain, in r²SCAN at the searches' cutoff, in our DFT code (113 atoms): 52 s on one H100.", "single points in r²SCAN, with the search for lower states, in our DFT code, 7 runs (112 to 113 atoms): 43 to 327 s each on 8 vCPUs (AMD EPYC 9755).", "single points in r²SCAN, then r²SCAN+rVV10, then PBEsol, with the search for lower states, in our DFT code, 4 runs (113 atoms): 90 to 110 s each on 8 vCPUs (AMD EPYC 9755).", "single points in HSE06, then DD-PBE0, with the search for lower states, in our DFT code, 4 runs (113 atoms): 14 to 20 s each on one H100.", "relaxations of the film with the guest taken out, in r²SCAN at the searches' cutoff, in our DFT code, 2 runs (112 atoms): 167 to 235 s each on 4 vCPUs (AMD EPYC 9755)."]}